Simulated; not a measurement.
{"formula": "BaHfS3", "space_group": "Pnma", "property": "lattice thermal conductivity", "of": {"temperature_K": 600}, "method": {"name": "the phonons' Boltzmann equation with three-phonon, four-phonon and isotope scattering, and wave-like tunnelling between branches, on forces from r²SCAN", "program": "The DFT code, phono3py 4.13 and FourPhonon 1.3, with our own scripts for the force constants", "known_error": "In our tests near 300 K, some in PBEsol, crystals that were too anharmonic for this method or had imaginary modes came out at 0.3 to 4 times the measured value."}, "notes": ["The crystal is taken as perfectly ordered, and any mixing of its elements on one kind of site, as in a solid solution, would usually lower the conductivity, and greatly if their masses differ widely.", "An element's sites are numbered in the order in which the structure lists them.", "Wavevectors q are in the reciprocal axes of the conventional cell.", "The values leave out spin–orbit coupling.", "The remaining notes are on the crystal's structure and ground state.", "The gap in r²SCAN is typically 20 to 30% too narrow, by our tests.", "With spin–orbit coupling a gap in r²SCAN is usually too narrow, so it needn't be nearer the real one than the gap without."], "caution": "Some of these results are doubtful; see the notes after them.", "structure": {"cell": {"a": 7.059, "b": 9.96, "c": 7.012}, "sites": [["Ba", "4c", 0.0412, 0.25, 0.4917], ["Hf", "4a", 0, 0, 0], ["S", "4c", 0.4961, 0.25, 0.5591], ["S", "8d", 0.2144, 0.5308, 0.7147]], "relaxed_in": "r²SCAN", "starting_structure": "a calculated one from the Materials Project"}, "values": {"conductivity_W_per_m_K": null}, "ground_state": {"method": "r²SCAN", "program": "dft", "energy_above_hull_meV_per_atom": 0, "magnetic_order": "none"}, "notes_on_the_results": {"notes": ["The conductivity isn't settled, since at 600 K the calculated widths of its phonons are on average 8.7% of their frequencies, and we trust this perturbation theory only up to 8%. The fitted force constants give no imaginary phonon.", "The solution itself came to 1.06 W/(m K), as a mean over directions. That and the figures below may be far off, and count as no values. In our tests, crystals that were too anharmonic mostly came out at 0.4 to 0.9 times their measured conductivities, but CuI at 4 times. The force constants were fitted to the forces in 70 randomly displaced supercells, with Born charges found by perturbation theory with r²SCAN.", "By direction, the solution came to 1.06 W/(m K) along a, 1.10 along b and 1.00 along c.", "The heat capacity is 1.65 MJ/(m³ K). In displacements as large as classical thermal motion's, the cubic forces are 25% of the harmonic ones. The strongest bonds set that figure, which says little of a loosely held atom. Over all the modes, most of which carry little heat, the phonons' widths are on average 8.7% of their frequencies. Four-phonon collisions make 17% of the scattering of those that carry the heat.", "Half of the heat is carried by phonons below 49 cm⁻¹, and nine tenths below 134, in a spectrum that reaches 432 and whose widest gap runs from 229 to 288. Half is carried by free paths of over 3.8 nm, in modes that hold 1.8% of the heat capacity. Half is carried by phonons that are faster than 2.4 km/s, and half by those that live longer than 1.6 ps. These medians follow whichever modes still carry the heat, so more scattering can raise them.", "By frequency, in steps of 20 cm⁻¹ from zero, the shares of the heat are 12, 30, 11, 11, 19, 5, 3, 3 and 2%, with 4% above 180. By branch, counted from the lowest at each wavevector, the first 6 carry 18, 14, 17, 1, 1 and 1%, and the other 54 together 48%.", "These are the 8 modes with the largest shares of the heat on this mesh of 405 wavevectors, each with its number of equivalent wavevectors, its frequency, speed and lifetime, and their joint share: branch 3 at q = (0, 1/5, 1/9), ×4, 41 cm⁻¹, 4.5 km/s, 7.3 ps, 3.1%; branch 3 at q = (0, 0, 1/9), ×2, 23 cm⁻¹, 4.2 km/s, 16 ps, 2.9%; branch 3 at q = (1/9, 0, 0), ×2, 25 cm⁻¹, 4.4 km/s, 15 ps, 2.8%; branch 1 at q = (1/9, 0, 0), ×2, 14 cm⁻¹, 2.5 km/s, 44 ps, 2.7%; branch 3 at q = (1/9, 1/5, 0), ×4, 40 cm⁻¹, 3.9 km/s, 7.3 ps, 2.3%; branch 2 at q = (0, 1/5, 0), ×2, 17 cm⁻¹, 2.4 km/s, 28 ps, 2.2%; branch 3 at q = (0, 1/5, 0), ×2, 33 cm⁻¹, 4.5 km/s, 7.1 ps, 2.0%; branch 1 at q = (1/9, 1/5, 1/9), ×8, 23 cm⁻¹, 2.1 km/s, 12 ps, 1.9%. The modes nearest Γ also stand for the longer waves that the mesh misses, so their shares, and those of the lowest frequencies, depend on the mesh. The four-phonon rates are sampled at random, so the lifetime and share of a mode that is scattered mostly that way can be far off.", "It would be 13% higher without four-phonon scattering, the same with one isotope of each element, and the same by relaxation times, which treat every collision as resisting the flow. Tunnelling between modes gives 35% of it, or 0.37 W/(m K), which is left out of the shares of the heat above. Our own correction for the longest sound waves, which phono3py's mesh samples poorly, gives 8% of the conductivity. In grains of 100 nm, whose walls scatter every phonon, it is 0.96 W/(m K), or 91% as much. Of the heat in those grains, tunnelling aside, half is carried below 71 cm⁻¹ and nine tenths below 142, and the lowest three branches carry 42%. With the bulk crystal's tunnelling, the conductivity within such a grain is 0.95 W/(m K) along a, 1.00 along b and 0.91 along c. Tunnelling isn't calculated again for the mean values without four-phonon scattering, with one isotope of each element and in grains, but is held at 0.37 W/(m K).", "By the fitted force constants, the lowest optical mode at Γ is 48 cm⁻¹, with 72% of its kinetic energy on Hf and 18% on Ba; and the lowest mode of the waves that double the cell, at q = (1/2, 0, 1/2), is 35 cm⁻¹, with 55% of its kinetic energy on Ba, 30% on Hf and 15% on S (11% on S1). Under 40 cm⁻¹ the fit can be off by tens of cm⁻¹, and can hide a weak instability.", "At 600 K its phonons are strongly damped. Heat then also shifts their frequencies, which is left out, and can change the value by a third or more.", "A separate calculation of its harmonic spectrum, by frozen waves, found no imaginary mode at its own wavevectors.", "The remaining notes are on the crystal's structure and ground state.", "Learned potentials relaxed some other structures of this formula and put them higher, and DFT didn't calculate them, so one may still be lower."]}, "run_times": {"this_property": ["Drawing of randomly displaced supercells: 2 s on 4 vCPUs (AMD EPYC).", "r²SCAN single point, 74 runs: from 14 s (60 atoms, 4 k-points) to 88 s (100 atoms, 12 k-points) on 16 vCPUs, summing to 36 min.", "r²SCAN DFPT permittivity and Born charges with their ground state (20 atoms, 36 k-points, further k-points of its own for the field's response): 2.1 min on 16 vCPUs (AMD EPYC).", "phono3py and FourPhonon, phonon Boltzmann transport with three-phonon scattering and randomly sampled four-phonon processes, after a fit of force constants to given forces (20 atoms, 405 three-phonon q-points): 4.8 min on 16 vCPUs (Intel Xeon).", "Together these used 12 vCPU-hours."]}}